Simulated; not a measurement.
{"formula": "BaMgAg2", "space_group": "R-3m", "property": "orbital make-up of the electronic states", "method": {"name": "r²SCAN, with Löwdin's projections of the states", "program": "our DFT code", "known_error": "In our tests on 61 crystals, our DFT code and VASP agreed within 0.05 eV on a centre and 1 point on a share nine times in ten, but another choice of orbitals often changes a share by 10 to 60% of itself, and typically moves a centre by 0.1 eV, or by 0.3 for an early metal's d and 0.7 for a metal's p."}, "notes": ["Our DFT code projects the states on free atoms' orbitals, made orthogonal by Löwdin's method, and our own script averages over energy, so counts and shares are approximate.", "A shell's centre is the mean energy of the middle 80% of its filled states, over all its element's atoms, and its marks are the means around their 10% and 90% points. Its count includes its share of the bonds, so a formally empty shell has one too.", "Energies are from the Fermi level, and states are counted down to −12 eV, or −17 for Ba 5p. A shell may have gaps between its marks, so its centre is a mean and needn't be a level. Weight in a distant band can pull a mark far out, and the centre too.", "Densities of states are of both spins, and are converged to about 5%, except beside narrow peaks and in dips. Those at the Fermi level are averaged over about 0.1 eV, so beside a steep edge they take in its tail.", "The empty d shell of Ba is projected on for the shares, and not for the counts.", "The d shell of Ba is wide enough to take in part of the neighbours' states, so its weight at the Fermi level can be too high.", "These states are calculated without spin–orbit coupling, which would split Ba 5p."], "caution": "Some of these results are doubtful; see the notes after them.", "structure": {"cell": {"a": 4.826, "c": 17.03}, "sites": [["Ba", "3a", 0, 0, 0], ["Mg", "3b", 0, 0, 0.5], ["Ag", "6c", 0, 0, 0.1962]], "relaxed_in": "r²SCAN", "starting_structure": "a calculated one from the Alexandria database"}, "values": {"filled_shells": {"Ba 5p": {"electrons_per_atom": 6.0, "centre_eV": -14.33, "lower_mark_eV": -14.4, "upper_mark_eV": -14.3}, "Ag 4d": {"electrons_per_atom": 9.9, "centre_eV": -5.13, "lower_mark_eV": -5.8, "upper_mark_eV": -4.5}}, "states_at_the_fermi_level_per_eV_per_atom": 0.52, "mean_states_per_eV_per_atom_in_ranges_from_the_fermi_level": {"−1.5 to 0 eV": 0.37, "−0.3 to 0 eV": 0.41, "0 to 0.3 eV": 0.62, "0 to 1.5 eV": 0.73}, "shares_at_the_fermi_level_percent": {"Ba 5d": 40, "Ag 4d": 3, "the rest": 57}, "states_at_the_fermi_level_per_eV_per_atom_of_its_element": {"Ba 5d": 0.84, "Ag 4d": 0.028}}, "ground_state": {"method": "r²SCAN", "program": "our DFT code", "energy_above_hull_meV_per_atom": 5, "magnetic_order": "none"}, "notes_on_the_results": {"notes": ["Within 1.5 eV of the Fermi level the density of states, per eV and atom and averaged over about 0.1 eV, is highest (0.99) at +0.80 eV. Within 1.5 eV of the Fermi level it is lowest (0.33) at −0.50 eV.", "The rest of the states lies in shells that aren't named, such as most elements' outer s, or in no orbital, as between the atoms. At the Fermi level it is so large that the named shells are a poor description. Most metals' empty p shells aren't projected on, so their neighbours' counts and shares take in part of that weight."]}, "run_times": {"this_property": ["Our DFT code, r²SCAN single point with density of states, 2 runs (4 atoms, 9×9×9 k-mesh, 16×16×16 k-mesh for the density of states): 34 to 38 s each on 4 vCPUs (AMD EPYC).", "Of these, the runs added for the analysis of the shells (methods run: r²SCAN) used 2.5 vCPU-minutes.", "Of these, the runs added for the analysis of the Fermi level (methods run: r²SCAN) used 2.3 vCPU-minutes.", "A calculation may also rest on runs that weren't added for it."]}}